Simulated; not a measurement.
{"formula": "KBBr3", "space_group": "P2_1/c", "property": "relaxed structure and formation energy", "method": {"name": "r²SCAN+rVV10", "program": "dft"}, "notes": ["The hull is built from a list of measured and predicted phases of these elements, in the same method. Most of those were relaxed by a learned potential and then loosely by DFT, which in a few left the potential's cell as it was.", "A label such as Br1 counts that element's sites, in the structure's order.", "Our list of phases has no other structure of this formula, so none was compared.", "The gap of a halide in r²SCAN+rVV10 is typically 25 to 35% too narrow, by our tests."], "values": {"formation_energy_eV_per_atom": -1.117, "energy_above_hull_meV_per_atom": 20, "cohesive_energy_eV_per_atom": 3.45, "band_gap_eV": 4.79, "gap_is_direct": false, "least_direct_gap_eV": 4.91, "density_g_per_cm3": 3.52, "volume_Å3_per_atom": 27.31, "magnetic_order": "none", "dimensions_of_bonding": 3, "is_polar": false, "nearest_neighbours_Å": {"B–B": 1.7, "B–Br": 2.06, "K–Br": 3.32}, "neighbours": {"K": "9 Br at 3.32 to 3.66 Å [1 more Br at 4.22 Å]", "B": "1 B at 1.70 Å and 3 Br (2 at 2.06 and 1 at 2.07 Å)", "Br1": "1 B at 2.07 Å and 3 K (1 at 3.32, 1 at 3.37 and 1 at 3.44 Å)", "Br2": "1 B at 2.06 Å and 3 K (1 at 3.40, 1 at 3.41 and 1 at 3.45 Å)", "Br3": "1 B at 2.06 Å and 3 K (1 at 3.35, 1 at 3.44 and 1 at 3.66 Å)"}, "shortest_distances_of_other_pairs_Å": {"K–B": 3.97}, "lowest_mixture_of_other_formulas": [{"formula": "KBBr4", "space_group": "R3c", "share_of_atoms": 0.646, "formation_energy_eV_per_atom": -1.06, "structure_is_by_analogy": true}, {"formula": "K2B12Br12", "space_group": "R-3", "share_of_atoms": 0.2, "formation_energy_eV_per_atom": -0.741, "structure_is_by_analogy": true}, {"formula": "KBr", "space_group": "Fm-3m", "share_of_atoms": 0.154, "formation_energy_eV_per_atom": -1.979, "structure_is_from": "the Materials Project"}], "energy_above_that_mixture_meV_per_atom": 20}, "structure": {"cell": {"a": 6.97, "b": 7.538, "c": 12.428, "beta": 123.22}, "sites": [["K", "4e", 0.2165, 0.0796, 0.2521], ["B", "4e", 0.0756, 0.5898, 0.0448], ["Br", "4e", 0.1407, 0.213, 0.9662], ["Br", "4e", 0.2694, 0.7, 0.9827], ["Br", "4e", 0.295, 0.5268, 0.2366]], "relaxed_in": "r²SCAN+rVV10", "before_relaxation": {"source": "a calculated one from the Alexandria database", "space_group": "P2_1/c", "cell": {"a": 7.269, "b": 8.035, "c": 12.67, "beta": 123.44}, "sites": [["K", "4e", 0.2144, 0.0907, 0.2489], ["B", "4e", 0.0801, 0.5824, 0.0452], ["Br", "4e", 0.1128, 0.2243, 0.9564], ["Br", "4e", 0.2608, 0.6837, 0.979], ["Br", "4e", 0.3001, 0.5179, 0.2326]]}}, "notes_on_the_results": {"notes": ["DFT reaches this structure both by itself and after a learned potential has taken the relaxation's first steps. No distortion of lower symmetry was looked for, except any that an order of spins or orbitals brings, so the crystal may be unstable against one.", "The formation energy is relative to bcc K, α-rhombohedral B and solid Br₂.", "No moments survive from a start with parallel spins.", "The band gap is indirect, from the zone-boundary point k = (0, 0.5, 0) to the zone-boundary point k = (0.5, 0, 0). The least direct gap lies at the zone-boundary point k = (0, 0.5, 0.5). Here k is in the reciprocal axes of the conventional cell."], "on_the_method": {"known_error": "On compounds with a large volume per atom in our tests, it missed measured formation enthalpies by 0.06 eV per atom and volumes by 1.7% on average. Its competing phases and elements may have used any of our builds. Put on one zero, their energies agreed within 0.13 meV per atom in nine of ten, but about one magnetic run in fifty ended in another state."}}, "run_times": {"relaxation_and_ground_state": ["The learned potential PET-MAD, first guess at the structure, which DFT may not use (20 atoms): 13 s on 4 vCPUs (Intel Xeon).", "r²SCAN+rVV10 single point, 3 runs (20 atoms): from 6 s (72 k-points) to 11 s (24 k-points, spin-polarised) on 16 vCPUs (AMD EPYC), summing to 25 s.", "r²SCAN+rVV10 relaxation, 3 runs (20 atoms): from 6 s (12 k-points, 2 steps) to 10 s (24 k-points, 5 steps) on 16 vCPUs (AMD EPYC), summing to 24 s.", "r²SCAN+rVV10 single point with band energies, 2 runs (20 atoms, 24 k-points): 13 s (bands at 65 k-points) and 14 s (bands at 54 k-points) on 16 vCPUs (AMD EPYC).", "Together these used 21 vCPU-minutes."]}}